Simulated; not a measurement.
{"formula": "Sr3Pd2Sn4", "space_group": "C2/m", "property": "Bader charges", "method": {"name": "r²SCAN, with Bader's analysis of the density", "program": "our DFT code", "known_error": "In our tests on over 100 crystals, our DFT code's and VASP's mean charges of an element differed by 0.01 e in the median, and by about 0.3 e at most, in perchlorates, where our DFT code's match a calculation with all the electrons."}, "notes": ["Sites are numbered by element in the order of the structure's list, and are given only where an element's atoms differ by 0.05 e or more.", "A Bader charge is not an oxidation state: in a salt it's usually smaller, and in an alloy it also counts how the atoms share the space.", "Our own script averages the atoms' charges, and gives any maximum of the density on a bond between two like atoms of a non-metal or metalloid to those atoms.", "Electrons between the atoms, as in an electride, count as an atom's unless the density has a maximum there.", "The values leave out spin–orbit coupling."], "structure": {"cell": {"a": 11.629, "b": 4.819, "c": 9.379, "beta": 111.91}, "sites": [["Sr", "2a", 0, 0, 0], ["Sr", "4i", 0.3217, 0, 0.3696], ["Pd", "4i", 0.4043, 0, 0.7315], ["Sn", "4i", 0.0216, 0, 0.35], ["Sn", "4i", 0.2598, 0, 0.9031]], "relaxed_in": "r²SCAN", "starting_structure": "a calculated one from the Alexandria database"}, "values": {"mean_charges_e": {"Sr": 1.36, "Pd": -1.01, "Sn": -0.51}, "charges_of_unlike_sites_e": {"Sn1": -0.56, "Sn2": -0.47}, "mean_basin_volumes_Å3": {"Sr": 19.5, "Pd": 28.9, "Sn": 31.9}}, "ground_state": {"method": "r²SCAN", "program": "our DFT code", "energy_above_hull_meV_per_atom": 37, "magnetic_order": "none"}, "run_times": {"this_property": ["Our DFT code, r²SCAN single point with Bader charges (9 atoms, 400 k-points): 17 s on 16 vCPUs (AMD EPYC)."]}}